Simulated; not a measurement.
{"series": "Monolayers with H on the site of an atom", "what_changes": "the host", "about": "These values are gathered from the members' own records, and the series may have further members that aren't given here. A pair of members is compared in the methods that have both. The methods disagree on it if two put it in opposite orders, each by more than any stated margin, and it's otherwise too close to tell if one is within that margin. Signs are counted likewise. A percentage is null where the mean size is within the margin. Agreement between methods doesn't show that they're right.", "quantities": [{"quantity": "the neutral defect's formation energy, with every element from its own phase, in eV", "methods_and_checks": ["Plane-wave DFT, of single defects or pairs in free-standing monolayers, in cells of 72 to 252 sites at Γ, with no spin–orbit coupling. Each charge's lowest shape and spin was searched for, and charged cells are corrected to a lone defect. HSE06, r²SCAN+rVV10 and rev-vdW-DF2 are relaxed on their own lattices. The screened hybrid, whose exact exchange follows the sheet's screening, is a single point on HSE06's structure. X_Y is X on a site of Y, v a vacancy, ad an adatom and i an interstitial. The levels missed their lab check, by about 15% of the gap against 12 that were measured on substrates, and ordered those no better than chance. HSE06's type of doping was right in 24 of 26 cases. No formation energy was checked against a measurement."], "members": [{"member": "H_P in phosphorene", "HSE06": 0.97, "r²SCAN+rVV10": 0.96, "rev-vdW-DF2": 0.86}, {"member": "H_As in arsenene", "note": "The defect overlaps its images, so this value depends on the cell's size. In r²SCAN+rVV10 it moves by +0.25 eV from Γ to the zone's boundary.", "HSE06": 1.68, "r²SCAN+rVV10": 1.54, "rev-vdW-DF2": 1.35}, {"member": "H_Sb in antimonene", "note": "The defect overlaps its images, so this value depends on the cell's size. In r²SCAN+rVV10 it moves by +0.20 eV from Γ to the zone's boundary.", "HSE06": 1.5, "r²SCAN+rVV10": 1.36, "rev-vdW-DF2": 1.21}], "agreement": {"margin": 0.1, "all methods": {"on_each_member's_sign": {"agree": 3, "disagree": 0}, "on_each_pair's_order": {"agree": 3, "disagree": 0}}, "r²SCAN+rVV10 against HSE06": {"on_each_member's_sign": {"agree": 3, "disagree": 0}, "on_each_pair's_order": {"agree": 3, "disagree": 0}, "mean_difference": -0.0967, "mean_absolute_difference_as_percent_of_the_mean_size": 7.0, "mean_absolute_difference_in_changes_between_members_as_percent_of_their_mean_size": 18.3}, "rev-vdW-DF2 against HSE06": {"on_each_member's_sign": {"agree": 3, "disagree": 0}, "on_each_pair's_order": {"agree": 3, "disagree": 0}, "mean_difference": -0.243, "mean_absolute_difference_as_percent_of_the_mean_size": 17.6, "mean_absolute_difference_in_changes_between_members_as_percent_of_their_mean_size": 31.0}}}, {"quantity": "the (+1/0) level, in eV above the middle of each method's own gap", "methods_and_checks": ["Plane-wave DFT, of single defects or pairs in free-standing monolayers, in cells of 72 to 252 sites at Γ, with no spin–orbit coupling. Each charge's lowest shape and spin was searched for, and charged cells are corrected to a lone defect. HSE06, r²SCAN+rVV10 and rev-vdW-DF2 are relaxed on their own lattices. The screened hybrid, whose exact exchange follows the sheet's screening, is a single point on HSE06's structure. X_Y is X on a site of Y, v a vacancy, ad an adatom and i an interstitial. The levels missed their lab check, by about 15% of the gap against 12 that were measured on substrates, and ordered those no better than chance. HSE06's type of doping was right in 24 of 26 cases. No formation energy was checked against a measurement."], "members": [{"member": "H_P in phosphorene", "note": "No such level was found in or near the gap."}, {"member": "H_As in arsenene", "note": "HSE06's gap is 2.27 eV. The defect overlaps its images, so this value depends on the cell's size. In r²SCAN+rVV10 it moves by -0.16 eV from Γ to the zone's boundary.", "HSE06": -1.29, "screened hybrid": -1.31, "r²SCAN+rVV10": -1.21, "rev-vdW-DF2": -1.08}, {"member": "H_Sb in antimonene", "note": "HSE06's gap is 1.80 eV. The defect overlaps its images, so this value depends on the cell's size. In r²SCAN+rVV10 it moves by -0.26 eV from Γ to the zone's boundary. At the charge +1 the carrier is lower when spread over the cell in r²SCAN+rVV10, where a higher state that holds it is counted.", "HSE06": -1.2, "screened hybrid": -1.22, "r²SCAN+rVV10": -1.13}], "agreement": {"margin": 0.1, "all methods": {"on_each_member's_sign": {"agree": 2, "disagree": 0}, "on_each_pair's_order": {"agree": 0, "disagree": 0, "too_close_to_tell": 1}}, "screened hybrid against HSE06": {"on_each_member's_sign": {"agree": 2, "disagree": 0}, "on_each_pair's_order": {"agree": 0, "disagree": 0, "too_close_to_tell": 1}, "mean_difference": -0.02, "mean_absolute_difference_as_percent_of_the_mean_size": 1.6, "mean_absolute_difference_in_changes_between_members_as_percent_of_their_mean_size": null}, "r²SCAN+rVV10 against HSE06": {"on_each_member's_sign": {"agree": 2, "disagree": 0}, "on_each_pair's_order": {"agree": 0, "disagree": 0, "too_close_to_tell": 1}, "mean_difference": 0.075, "mean_absolute_difference_as_percent_of_the_mean_size": 6.0, "mean_absolute_difference_in_changes_between_members_as_percent_of_their_mean_size": null}}}, {"quantity": "the (0/-1) level, in eV above the middle of each method's own gap", "methods_and_checks": ["Plane-wave DFT, of single defects or pairs in free-standing monolayers, in cells of 72 to 252 sites at Γ, with no spin–orbit coupling. Each charge's lowest shape and spin was searched for, and charged cells are corrected to a lone defect. HSE06, r²SCAN+rVV10 and rev-vdW-DF2 are relaxed on their own lattices. The screened hybrid, whose exact exchange follows the sheet's screening, is a single point on HSE06's structure. X_Y is X on a site of Y, v a vacancy, ad an adatom and i an interstitial. The levels missed their lab check, by about 15% of the gap against 12 that were measured on substrates, and ordered those no better than chance. HSE06's type of doping was right in 24 of 26 cases. No formation energy was checked against a measurement."], "members": [{"member": "H_P in phosphorene", "note": "HSE06's gap is 1.60 eV. At the charge -1 the carrier is lower when spread over the cell in r²SCAN+rVV10, where a higher state that holds it is counted.", "HSE06": 1.07, "screened hybrid": 0.95, "r²SCAN+rVV10": 0.91}, {"member": "H_As in arsenene", "note": "HSE06's gap is 2.27 eV.", "HSE06": 0.67, "screened hybrid": 0.62, "r²SCAN+rVV10": 0.65, "rev-vdW-DF2": 0.69}, {"member": "H_Sb in antimonene", "note": "HSE06's gap is 1.80 eV.", "HSE06": 0.65, "screened hybrid": 0.61, "r²SCAN+rVV10": 0.62, "rev-vdW-DF2": 0.65}], "agreement": {"margin": 0.1, "all methods": {"on_each_member's_sign": {"agree": 3, "disagree": 0}, "on_each_pair's_order": {"agree": 2, "disagree": 0, "too_close_to_tell": 1}}, "screened hybrid against HSE06": {"on_each_member's_sign": {"agree": 3, "disagree": 0}, "on_each_pair's_order": {"agree": 2, "disagree": 0, "too_close_to_tell": 1}, "mean_difference": -0.07, "mean_absolute_difference_as_percent_of_the_mean_size": 8.8, "mean_absolute_difference_in_changes_between_members_as_percent_of_their_mean_size": 19.0}, "r²SCAN+rVV10 against HSE06": {"on_each_member's_sign": {"agree": 3, "disagree": 0}, "on_each_pair's_order": {"agree": 2, "disagree": 0, "too_close_to_tell": 1}, "mean_difference": -0.07, "mean_absolute_difference_as_percent_of_the_mean_size": 8.8, "mean_absolute_difference_in_changes_between_members_as_percent_of_their_mean_size": 33.3}, "rev-vdW-DF2 against HSE06": {"on_each_member's_sign": {"agree": 2, "disagree": 0}, "on_each_pair's_order": {"agree": 0, "disagree": 0, "too_close_to_tell": 1}, "mean_difference": 0.01, "mean_absolute_difference_as_percent_of_the_mean_size": 1.5, "mean_absolute_difference_in_changes_between_members_as_percent_of_their_mean_size": null}}}]}